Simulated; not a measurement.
{"formula": "K2AgAuF6", "space_group": "I4/mmm", "property": "band gap", "method": {"name": "HSE06, without phonons or spin–orbit coupling, but for the values that name the coupling", "program": "dft", "known_error": "In our one test on a compound with trivalent Cu, Ag or Au, the mixed-valent AgO, HSE06's gap was a few tenths of an eV narrower than the measured one, though it often overstates other metals' gaps between d levels."}, "notes": ["HSE06's band edges were sought on its k-mesh, at points where the ground state's bands lie at or near their edges, and where its own levels pointed to a narrower gap. So a place that symmetry doesn't fix is usually taken from those bands, and is only rough.", "The change that spin–orbit coupling makes to the gap is from HSE06 made self-consistent with it.", "Coordinates of k are in the reciprocal axes of the conventional cell."], "values": {"band_gap_eV": 0.96, "gap_type": "indirect", "valence_top_at": "near k = (0.22, 0, 0)", "conduction_bottom_at": "zone-boundary point k = (0.5, 0, 0.5)", "least_direct_gap_eV": 1.1, "least_direct_gap_at": "near k = (0.44, 0, 0)", "band_gap_with_spin_orbit_eV": 1.01, "least_direct_gap_with_spin_orbit_eV": 1.15}, "structure": {"cell": {"a": 6.076, "c": 9.486}, "sites": [["K", "4d", 0, 0.5, 0.25], ["Ag", "2a", 0, 0, 0], ["Au", "2b", 0, 0, 0.5], ["F", "4e", 0, 0, 0.2252], ["F", "8h", 0.2681, 0.2681, 0]], "relaxed_in": "r²SCAN", "starting_structure": "a calculated one from the Open Quantum Materials Database"}, "ground_state": {"method": "r²SCAN", "program": "dft", "energy_above_hull_meV_per_atom": 67, "band_gap_eV": 0.29, "band_gap_with_spin_orbit_eV": 0.32, "magnetic_order": "none"}, "notes_on_the_results": {"notes": ["In hindsight, the test on AgO probably shows no error of HSE06's."]}, "run_times": {"this_property": ["HSE06 single point with band energies, 2 runs (10 atoms): 5 s (3×3×3 k-mesh, bands at 4 k-points) and 12 s (5×5×5 k-mesh, bands at 5 k-points) on 16 vCPUs (AMD EPYC).", "HSE06 single point (10 atoms, 5×5×5 k-mesh): 21 s on 16 vCPUs (Intel Xeon).", "HSE06+SOC single point with band energies (10 atoms, 3×3×3 k-mesh, bands at 4 k-points): 1.8 min on 16 vCPUs (Intel Xeon).", "Together these used 38 vCPU-minutes."]}}